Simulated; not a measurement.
{"formula": "Sc2Pd3Sn", "space_group": "P-3m1", "property": "Bader charges", "method": {"name": "r²SCAN, with Bader's analysis of the density", "program": "our DFT code", "known_error": "In our tests on over 100 crystals, our DFT code's and VASP's mean charges of an element differed by 0.01 e in the median, and by about 0.3 e at most, in perchlorates, where our DFT code's match a calculation with all the electrons."}, "notes": ["Sites are numbered by element in the order of the structure's list, and are given only where an element's atoms differ by 0.05 e or more.", "A Bader charge is not an oxidation state: in a salt it's usually smaller, and in an alloy it also counts how the atoms share the space.", "Our own script averages the atoms' charges, and gives any maximum of the density on a bond between two like atoms of a non-metal or metalloid to those atoms.", "Electrons between the atoms, as in an electride, count as an atom's unless the density has a maximum there.", "The values leave out spin–orbit coupling."], "values": {"mean_charges_e": {"Sc": 1.62, "Pd": -1.13, "Sn": 0.13}, "charges_of_unlike_sites_e": {"Pd1": -1.13, "Pd2": -0.9, "Pd3": -1.35}, "mean_basin_volumes_Å3": {"Sc": 10.6, "Pd": 21.6, "Sn": 19.9}}, "structure": {"cell": {"a": 4.621, "c": 11.443}, "sites": [["Sc", "1a", 0, 0, 0], ["Sc", "1b", 0, 0, 0.5], ["Sc", "2d", "1/3", "2/3", 0.1721], ["Pd", "2c", 0, 0, 0.2463], ["Pd", "2d", "1/3", "2/3", 0.4219], ["Pd", "2d", "1/3", "2/3", 0.9231], ["Sn", "2d", "1/3", "2/3", 0.6686]], "relaxed_in": "r²SCAN", "starting_structure": "a calculated one from the Alexandria database"}, "ground_state": {"method": "r²SCAN", "program": "our DFT code", "energy_above_hull_meV_per_atom": 10, "magnetic_order": "none"}, "run_times": {"this_property": ["Our DFT code, r²SCAN single point with Bader charges (12 atoms, 540 k-points): 35 s on 4 vCPUs (AMD EPYC)."]}}